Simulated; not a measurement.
{"formula": "Rb2Sc2NpS6", "space_group": "C2/m", "property": "band gap", "method": {"name": "HSE06, without phonons or spin–orbit coupling", "program": "dft", "known_error": "We have no test on such magnets, and in our tests on four magnetic dioxides of actinides HSE06 missed the measured gap by 0.3 eV on average."}, "notes": ["Whether the gap is direct is judged in the zone of the magnetic cell, which is twice as large as the crystal's primitive cell and folds its bands.", "Spin–orbit coupling, which is left out, splits a partly filled f shell, and may change this gap markedly.", "The remaining notes are on the crystal's structure and ground state.", "A partly filled 5f shell has several states in r²SCAN, and a calculation can end in one that is up to 0.1 eV per atom above the lowest, with another gap and another ranking of the magnetic orders.", "The ground state's moments on neptunium are the spins alone, without the orbital moments that spin–orbit coupling brings. The real moments on neptunium, and their order, may be quite different, or they may vanish.", "r²SCAN puts the filled 5f levels of neptunium too high and the empty ones too low, so the real gap may be much wider than r²SCAN's.", "r²SCAN+rVV10 can choose the wrong magnetic order, or give one to a crystal that really has none."], "caution": "The crystal's structure or ground state is in some doubt; see the notes after the results.", "values": {"band_gap_eV": 2.92, "gap_type": "indirect", "least_direct_gap_eV": 3.0, "band_gap_with_spin_orbit_eV": null}, "structure": {"cell": {"a": 6.636, "b": 11.555, "c": 8.056, "beta": 105.95}, "sites": [["Rb", "4g", 0, 0.1662, 0], ["Sc", "4h", 0, 0.3334, 0.5], ["Np", "2c", 0, 0, 0.5], ["S", "4i", 0.282, 0, 0.3159], ["S", "8j", 0.2319, 0.1713, 0.6834]], "relaxed_in": "r²SCAN+rVV10", "starting_structure": "a calculated one from the Alexandria database"}, "ground_state": {"method": "r²SCAN+rVV10", "program": "dft", "energy_above_hull_meV_per_atom": 0, "band_gap_eV": 1.44, "band_gap_with_spin_orbit_eV": 1.28, "magnetic_order": "antiferromagnetic", "kind_of_order_is_decided_in_this_method": false}, "notes_on_the_results": {"notes": ["HSE06 with spin–orbit coupling isn't set up here for magnets. The change that the coupling makes in r²SCAN+rVV10 would leave a gap of 2.77 eV, but what it does to this partly filled shell there needn't hold in HSE06.", "The remaining notes are on the crystal's structure and ground state.", "The magnetic order is undecided, since the orders that were compared may have ended in different structures or states."]}, "run_times": {"this_property": ["HSE06 single point with band energies, 2 runs (22 atoms, 18 k-points, bands at 6 k-points, spin-polarised): 13 to 16 min each on 32 vCPUs (Intel Xeon).", "PBEsol+U single point, 2 runs (22 atoms, 6 k-points, spin-polarised): 22 s to 4.8 min each on 4 vCPUs (Intel Xeon).", "PBEsol+U search for the lowest filling of the orbitals (22 atoms, 6 k-points, spin-polarised, light settings): 3.2 min on 4 vCPUs (Intel Xeon).", "Together these used 16 vCPU-hours."]}}